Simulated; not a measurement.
{"formula": "NaLi2BO3", "space_group": "P2_1/c", "property": "elastic stiffness", "method": {"name": "r²SCAN, from the stresses under strains of about 1% with the atoms relaxed, at 0 K", "program": "dft", "known_error": "In our tests of r²SCAN on semiconductors and insulators without moments, the bulk modulus was typically 6% from the measured one (167 crystals), and the shear modulus 4%, mostly too high (57)."}, "notes": ["The constants are the independent ones, in Voigt's notation, with x along a and y in the plane of a and b.", "The first three moduli are a polycrystal's, as Hill's means of Reuss's and Voigt's bounds, and they give the sound speeds and the Debye temperature. The hydrostatic bulk modulus is a single crystal's, in the limit of zero pressure. The minimum conductivity is Cahill's estimate of what vibrations alone would carry in the same solid fully disordered, at high temperature, and isn't the crystal's.", "An elastically stable crystal can still have unstable vibrations.", "The remaining notes are on the crystal's structure and ground state.", "The gap in r²SCAN is typically 20 to 30% too narrow, by our tests."], "values": {"bulk_modulus_GPa": 69.4, "shear_modulus_GPa": 38.5, "young_modulus_GPa": 97.6, "poisson_ratio": 0.27, "elastically_stable": true, "elastic_constants_GPa": {"C11": 141, "C12": 52.1, "C13": 36.3, "C22": 109, "C23": 51.7, "C33": 103, "C44": 48.8, "C55": 35.0, "C66": 46.1, "C15": -10.2, "C25": -2.5, "C35": -6.1, "C46": -12.3}, "density_g_per_cm3": 2.36, "hydrostatic_bulk_modulus_GPa": 68.3, "bulk_modulus_bounds_GPa": [68.3, 70.4], "shear_modulus_bounds_GPa": [36.9, 40.2], "universal_anisotropy_index": 0.48, "bulk_over_shear_modulus": 1.8, "young_moduli_along_x_y_z_GPa": [113, 73.9, 77.1], "linear_compressibilities_along_x_y_z_per_TPa": [4.06, 4.33, 6.24], "longitudinal_sound_speed_km_per_s": 7.16, "transverse_sound_speed_km_per_s": 4.04, "mean_sound_speed_km_per_s": 4.5, "debye_temperature_K": 629, "minimum_lattice_thermal_conductivity_W_per_m_K": 1.9}, "measured": ["Measured: density 2.28 g/cm³ (single crystal, directly measured density).", "Measured: density 2.32 g/cm³ (single crystal, calculated from the measured cell, X-ray diffraction)."], "structure": {"cell": {"a": 4.898, "b": 12.005, "c": 9.538, "beta": 105.84}, "sites": [["Na", "4e", 0.028, 0.1961, 0.3222], ["Na", "4e", 0.3495, 0.6213, 0.6132], ["Li", "4e", 0.185, 0.148, 0.058], ["Li", "4e", 0.223, 0.1534, 0.6432], ["Li", "4e", 0.2414, 0.5038, 0.9803], ["Li", "4e", 0.4773, 0.6023, 0.2027], ["B", "4e", 0.0452, 0.0228, 0.7804], ["B", "4e", 0.3612, 0.7111, 0.9232], ["O", "4e", 0.1072, 0.7412, 0.9474], ["O", "4e", 0.1378, 0.5077, 0.1595], ["O", "4e", 0.1753, 0.0352, 0.1916], ["O", "4e", 0.1653, 0.1154, 0.8585], ["O", "4e", 0.4661, 0.7353, 0.3195], ["O", "4e", 0.4758, 0.1261, 0.4962]], "relaxed_in": "r²SCAN", "starting_structure": "a measured one from the Crystallography Open Database"}, "ground_state": {"method": "r²SCAN", "program": "dft", "energy_above_hull_meV_per_atom": 0, "magnetic_order": "none"}, "run_times": {"this_property": ["r²SCAN relaxation in a fixed cell for the elastic constants, 9 runs (56 atoms, 36 k-points): from 14 s (2 steps) to 45 s (5 steps) on 16 vCPUs (AMD EPYC), summing to 5.2 min."]}}